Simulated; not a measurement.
{"formula": "AlSiAsS", "space_group": "P3m1", "property": "infrared spectrum", "method": {"name": "r²SCAN+rVV10, from the harmonic vibrations at Γ and the Born charges, with the response to a field in r²SCAN", "program": "dft", "known_error": "In our tests of r²SCAN on 200 measured infrared and Raman lines of 41 crystals, half of the frequencies were within 1.6% and nine in ten within 7%, soft ones worst, but no intensity was compared with a measurement."}, "notes": ["By symmetry, the optical modes are 3A1 + 3E, seen in both Raman and infrared spectra.", "Only a few kinds of bond are examined in naming a mode's motion, so it may also stretch others.", "The lines are at their harmonic, transverse frequencies. Stability away from Γ wasn't calculated. Intensities are areas, averaged over directions and for a mole of the formula as it's written. A relative one has the largest as 100. Brackets give the direction of the field that is absorbed. Only the main shares of the kinetic energy are given.", "The remaining notes are on the crystal's structure and ground state.", "The gap in r²SCAN+rVV10 is typically 20 to 30% too narrow, by our tests."], "structure": {"cell": {"a": 3.641, "c": 7.882}, "sites": [["Al", "1a", 0, 0, 0], ["Si", "1a", 0, 0, 0.3082], ["As", "1b", "1/3", "2/3", 0.4474], ["S", "1c", "2/3", "1/3", 0.8759]], "relaxed_in": "r²SCAN+rVV10", "starting_structure": "a calculated one from the Alexandria database"}, "values": {"infrared_active_lines": 6, "strongest_line_cm-1": 375, "its_intensity_km_per_mol": 656, "total_intensity_km_per_mol": 955, "highest_polar_longitudinal_frequency_cm-1": 515, "lines": [{"frequency_cm-1": 85, "symmetry": "E (⊥ c)", "relative_intensity": 0, "raman_active": true, "kinetic_energy": "S 35%, Al 28%, As 28%"}, {"frequency_cm-1": 183, "symmetry": "A1 (∥ c)", "relative_intensity": 0, "raman_active": true, "kinetic_energy": "S 49%, As 38%"}, {"frequency_cm-1": 374, "symmetry": "A1 (∥ c)", "relative_intensity": 9, "raman_active": true, "kinetic_energy": "Si 32%, Al 31%, S 26%"}, {"frequency_cm-1": 375, "symmetry": "E (⊥ c)", "relative_intensity": 100, "raman_active": true, "kinetic_energy": "Al 55%, S 44%", "motion": "stretches Al–S"}, {"frequency_cm-1": 384, "symmetry": "E (⊥ c)", "relative_intensity": 28, "raman_active": true, "kinetic_energy": "Si 74%, As 26%", "motion": "stretches Si–As"}, {"frequency_cm-1": 509, "symmetry": "A1 (∥ c)", "relative_intensity": 9, "raman_active": true, "kinetic_energy": "Si 50%, Al 41%"}]}, "ground_state": {"method": "r²SCAN+rVV10", "program": "dft", "energy_above_hull_meV_per_atom": 102, "magnetic_order": "none"}, "notes_on_the_results": {"notes": ["The Born charges, as means over directions and each element's atoms, are 2.06 for Al, 0.71 for Si, −0.90 for As and −1.87 for S. A line's dipole needn't follow from the mean Born charges, since their principal values run from 1.50 to 2.34 for Al, from −0.15 to 1.14 for Si, from −1.21 to −0.28 for As and from −2.27 to −1.08 for S."]}, "run_times": {"this_property": ["r²SCAN+rVV10 finite-difference Γ-point phonons with their ground state (4 atoms, 243 k-points): 20 s on 16 vCPUs (Intel Xeon).", "r²SCAN DFPT permittivity and Born charges with their ground state (4 atoms, 243 k-points, further k-points of its own for the field's response): 28 s on 4 vCPUs (AMD EPYC).", "Together these used 7.2 vCPU-minutes."]}}